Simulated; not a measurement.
{"material": "amorphous SiO₂/largely crystalline HfO₂ with an oxide layer of 50% Nb and 50% Sc", "family": "dipole layers between amorphous silica and largely crystalline hafnia", "design": {"dopant": "Sc", "codopant": "Nb", "share": 50}, "added_cations_1e14_per_cm2": {"Nb": 3.63, "Sc": 3.63}, "method": "Learned potentials made this structure. NEP89 quenched the two films, and PET-MAD relaxed them, and then, with every mass set to 25 u, melted the middle of the stack at 5000 K, held it at 3200 K for 4.5 ps, cooled it to 1400 K in 9 ps and then to 100 K, and relaxed it. r²SCAN at 500 eV (PAW, Γ point, dipole correction) then relaxed it for up to 12 steps, towards 0.12 eV/Å. Atoms tagged 0 stayed where the potentials put them, and those tagged 2 moved as one body. The undoped stacks' and crystalline oxides' values were calculated beforehand in the DFT code, with the same PAW files. A threshold shift is the vacuum step of a blank, which is the same stack with a layer of HfO₂, less this stack's.", "check_against_measurements": "This method missed its check: for six elements, differences between mean shifts were 0.32 V off, where 0.25 was allowed and predicting no change gives 0.44. That supports a large change's direction, and not its size. The other quantities are unchecked. No measured shift was compared for Nb. Measured with Sc alone, in other stacks: −0.05 V for a whole film of its oxide, with fixed charge taken out (Adachi et al., ECS Transactions 11(4), 157, 2007).", "limits": "There is no silicon channel, gate metal or fixed charge, and the layer was put at the interface by hand. The potentials have no explicit long-range electrostatics. PET-MAD's energies favour large dipoles more than r²SCAN's do, so it probably exaggerates differences between layers. The slab's free faces can set its gap. The melt's height is fixed by an assumed volume for each oxide, which the added thickness mostly repeats.", "note": "This is one small glass. Its step scatters from glass to glass by 0.6 to 1.2 V, depending on the layer, so only the mean of many is a prediction. A state's shares are as the DFT code divides it among the atoms, and another division would give other shares.", "zero_of_the_shifts": "The blank only adds HfO₂ to HfO₂, which should shift nothing, yet its vacuum step lies 0.26 ± 0.05 V from that of the stack with no layer, for an unknown cause. So the zero of these shifts is unsure by about that much, and those from the blank were mostly more negative than the measured ones. This layer's mean shift is negative from the blank and positive from the stack with no layer, so the calculation doesn't show which way it moves a threshold.", "threshold_shift_of_all_cells_V": {"mean": -0.1, "standard_error": 0.065, "cells": 128, "mean_from_the_stack_with_no_layer": 0.164}, "r2SCAN": {"vacuum_step_hafnia_less_silica_eV": -1.095, "slab_gap_eV": 3.452, "highest_filled_state_shares": {"O": 0.94, "Si": 0.01, "Hf": 0.02, "Nb": 0.0, "Sc": 0.03}, "lowest_empty_state_shares": {"O": 0.32, "Si": 0.01, "Hf": 0.02, "Nb": 0.59, "Sc": 0.05}, "threshold_shift_V": -0.523, "largest_force_left_eV_per_angstrom": 0.091, "dopants": {"Nb": {"effective_coordination_number": 4.4, "oxygen_bond_angstrom": 1.902, "share_of_its_oxygens_on_Si": 0.28, "share_of_its_oxygens_on_Hf": 0.44}, "Sc": {"effective_coordination_number": 4.08, "oxygen_bond_angstrom": 2.009, "share_of_its_oxygens_on_Si": 0.4, "share_of_its_oxygens_on_Hf": 0.33}}, "Si_O_Si_bridges": 40, "oxygens_on_one_Si": 16, "O_O_bonds": 0}, "structure_from_the_learned_potentials": {"cell_angstrom": [10.5, 10.5, 30.0], "elements": "O O O O O O Si Si O Si Si O Si Si O O O Si O O O O O Si O Si O O O O O O Si O O Si Si Si O Si O O O O Si O O O Si O O Si Si Si O Si O O O Si O Si O O O Si O O O Si O O O Hf O Hf O O Hf O O O O O Hf Hf O O O O O O Hf O Hf O O O O Hf O O O O O O Hf Hf Hf Hf O O Hf O O O Hf Hf O O O Hf O O O Hf Hf Hf O Hf O O O Hf Hf O O Hf O O O O O Hf Nb O O Sc O Nb O O O Nb O O O O Nb O Sc O O O Sc O O Sc", "tags": "010010110101110000001111100001100101110110010101000011100010001111111111211221122212122212112112111122211112121122222122212122222121121112112111111111111111111111111111", "positions_angstrom": [[6.141, 8.973, 7.682], [5.772, 6.172, 15.804], [9.391, 1.949, 9.441], [10.166, 5.298, 6.635], [1.013, 7.644, 10.132], [6.963, 2.756, 8.794], [8.356, 3.189, 9.532], [2.256, 9.916, 12.598], [1.742, 6.793, 5.863], [4.489, 8.745, 10.838], [8.683, 5.002, 7.242], [8.837, 0.619, 11.528], [6.989, 2.412, 14.328], [1.714, 8.417, 17.206], [5.403, 3.307, 6.836], [3.148, 7.397, 8.04], [1.824, 9.548, 8.364], [3.17, 6.574, 6.636], [3.683, 3.306, 8.814], [4.172, 9.455, 9.431], [5.673, 9.51, 11.652], [9.955, 0.132, 13.804], [9.775, 5.813, 10.879], [3.064, 3.941, 10.228], [4.803, 7.204, 10.604], [0.199, 6.823, 6.386], [8.494, 9.266, 6.958], [4.538, 7.1, 5.907], [6.724, 8.22, 5.386], [2.512, 2.693, 11.087], [0.321, 2.258, 12.515], [7.877, 6.436, 7.02], [0.592, 8.653, 8.952], [1.81, 5.014, 10.072], [10.077, 9.801, 9.435], [9.036, 0.423, 9.925], [0.855, 6.162, 10.772], [9.14, 9.404, 14.485], [7.638, 0.006, 9.196], [8.311, 5.236, 11.389], [1.704, 7.174, 16.203], [3.407, 5.007, 6.887], [8.854, 4.558, 8.815], [8.262, 5.505, 15.945], [5.357, 8.448, 6.324], [6.567, 4.004, 17.199], [4.016, 9.436, 6.666], [2.771, 0.919, 13.097], [8.147, 7.855, 6.176], [7.968, 3.675, 6.556], [6.979, 1.038, 6.848], [7.304, 10.127, 7.669], [1.737, 1.647, 12.006], [5.394, 5.743, 10.289], [7.69, 9.376, 13.638], [4.506, 4.257, 7.803], [0.11, 7.644, 7.788], [5.345, 5.358, 8.716], [8.178, 5.542, 12.92], [3.329, 9.028, 8.115], [9.567, 7.525, 5.408], [6.842, 2.643, 7.184], [8.237, 3.623, 11.077], [8.47, 2.294, 13.657], [3.265, 8.9, 11.87], [9.5, 1.351, 12.842], [4.336, 4.68, 10.963], [9.868, 7.986, 14.303], [6.954, 5.807, 10.677], [6.77, 4.912, 15.909], [1.452, 6.436, 12.255], [1.328, 0.139, 11.426], [10.316, 3.588, 24.612], [3.345, 9.326, 19.416], [8.634, 9.758, 15.952], [10.314, 10.278, 23.087], [5.065, 9.16, 22.799], [6.822, 5.312, 20.955], [5.13, 6.762, 20.546], [5.064, 6.438, 22.6], [5.065, 3.909, 22.79], [6.813, 3.589, 24.609], [6.886, 7.838, 20.788], [8.564, 9.164, 22.794], [4.937, 1.57, 20.44], [6.814, 5.027, 23.08], [10.317, 6.394, 24.552], [10.312, 1.145, 24.564], [2.911, 0.982, 16.452], [1.564, 9.159, 22.795], [10.291, 5.313, 20.96], [3.281, 5.108, 17.178], [1.564, 7.686, 24.184], [3.232, 2.664, 20.73], [3.396, 4.234, 19.091], [8.566, 3.914, 22.798], [8.525, 5.296, 19.025], [10.205, 1.392, 16.536], [6.798, 2.538, 20.667], [8.333, 0.889, 16.98], [5.072, 1.188, 22.603], [8.565, 6.441, 22.597], [3.312, 8.834, 24.614], [10.254, 0.066, 20.95], [3.316, 7.816, 20.758], [1.602, 10.484, 19.175], [6.748, 4.048, 19.152], [1.565, 2.44, 24.188], [8.574, 6.656, 20.51], [5.064, 7.688, 24.186], [6.82, 0.0, 20.719], [3.293, 5.316, 20.88], [10.317, 5.025, 23.08], [3.315, 6.392, 24.556], [1.569, 6.436, 22.598], [10.313, 8.836, 24.611], [3.314, 10.273, 23.086], [10.361, 9.32, 19.245], [6.814, 6.395, 24.555], [6.815, 8.837, 24.612], [8.566, 1.193, 22.603], [1.603, 1.497, 20.499], [1.566, 3.906, 22.794], [5.119, 5.502, 19.032], [3.316, 3.586, 24.611], [3.316, 5.024, 23.081], [8.564, 7.691, 24.182], [5.066, 2.441, 24.185], [3.317, 1.144, 24.555], [8.566, 1.489, 20.457], [1.561, 1.186, 22.606], [8.505, 8.146, 18.927], [5.011, 9.734, 14.816], [6.815, 10.279, 23.088], [10.134, 4.085, 19.096], [10.347, 2.584, 20.494], [4.973, 2.965, 18.964], [8.565, 2.44, 24.189], [4.493, 0.401, 18.81], [1.413, 5.246, 18.996], [6.819, 1.146, 24.563], [5.217, 8.339, 19.065], [6.594, 10.175, 17.631], [1.555, 6.59, 20.502], [6.958, 9.226, 19.248], [0.406, 9.296, 17.215], [8.747, 0.114, 18.907], [4.617, 0.089, 16.735], [3.346, 6.662, 14.344], [6.038, 10.152, 13.389], [1.874, 2.654, 18.597], [8.445, 2.661, 18.723], [10.369, 7.816, 20.604], [1.638, 7.099, 13.988], [3.356, 0.091, 21.025], [6.53, 3.913, 14.592], [6.039, 1.53, 13.295], [0.023, 3.904, 17.199], [1.436, 2.085, 16.76], [1.705, 7.938, 18.815], [1.366, 5.047, 16.429], [1.892, 3.312, 15.534], [3.318, 8.891, 17.169], [6.918, 1.546, 15.705], [9.171, 6.106, 14.428], [1.698, 9.035, 13.811], [0.593, 5.596, 14.606], [4.043, 6.69, 16.265]]}, "structure_after_r2SCAN": {"cell_angstrom": [10.5, 10.5, 30.0], "elements": "O O O O O O Si Si O Si Si O Si Si O O O Si O O O O O Si O Si O O O O O O Si O O Si Si Si O Si O O O O Si O O O Si O O Si Si Si O Si O O O Si O Si O O O Si O O O Si O O O Hf O Hf O O Hf O O O O O Hf Hf O O O O O O Hf O Hf O O O O Hf O O O O O O Hf Hf Hf Hf O O Hf O O O Hf Hf O O O Hf O O O Hf Hf Hf O Hf O O O Hf Hf O O Hf O O O O O Hf Nb O O Sc O Nb O O O Nb O O O O Nb O Sc O O O Sc O O Sc", "tags": "010010110101110000001111100001100101110110010101000011100010001111111111211221122212122212112112111122211112121122222122212122222121121112112111111111111111111111111111", "positions_angstrom": [[6.141, 8.973, 7.682], [5.792, 5.858, 16.112], [9.391, 1.949, 9.441], [10.166, 5.298, 6.635], [0.99, 7.599, 10.124], [6.963, 2.756, 8.794], [8.356, 3.19, 9.541], [2.346, 9.739, 12.657], [1.742, 6.793, 5.863], [4.539, 8.734, 10.831], [8.683, 5.002, 7.242], [8.92, 0.581, 11.547], [7.276, 2.239, 14.537], [1.698, 7.912, 17.487], [5.403, 3.307, 6.836], [3.148, 7.397, 8.04], [1.824, 9.548, 8.364], [3.17, 6.574, 6.636], [3.683, 3.306, 8.814], [4.172, 9.455, 9.431], [5.662, 9.554, 11.69], [10.018, -0.04, 13.822], [9.821, 5.751, 10.984], [3.108, 3.89, 10.269], [4.928, 7.216, 10.564], [0.199, 6.823, 6.386], [8.494, 9.266, 6.958], [4.538, 7.1, 5.907], [6.724, 8.22, 5.386], [2.637, 2.588, 11.126], [0.482, 2.101, 12.566], [7.877, 6.436, 7.02], [0.592, 8.653, 8.952], [1.838, 4.954, 10.161], [10.077, 9.801, 9.435], [9.043, 0.424, 9.931], [0.892, 6.135, 10.831], [9.223, 9.183, 14.436], [7.638, 0.006, 9.196], [8.333, 5.192, 11.448], [1.639, 6.738, 16.408], [3.407, 5.007, 6.887], [8.854, 4.558, 8.815], [8.361, 5.381, 16.13], [5.357, 8.448, 6.324], [6.758, 3.75, 17.458], [4.016, 9.436, 6.666], [2.925, 0.742, 13.113], [8.147, 7.855, 6.176], [7.968, 3.675, 6.556], [6.979, 1.038, 6.848], [7.304, 10.127, 7.669], [1.891, 1.495, 12.038], [5.443, 5.723, 10.291], [7.77, 9.171, 13.614], [4.506, 4.257, 7.803], [0.11, 7.644, 7.788], [5.345, 5.358, 8.716], [8.14, 5.497, 12.978], [3.329, 9.028, 8.115], [9.567, 7.525, 5.408], [6.842, 2.643, 7.184], [8.257, 3.59, 11.095], [8.679, 2.231, 13.712], [3.314, 8.729, 11.87], [9.637, 1.231, 12.877], [4.384, 4.661, 10.974], [9.993, 7.776, 14.246], [7.005, 5.764, 10.681], [6.906, 4.69, 16.183], [1.534, 6.424, 12.3], [1.424, -0.014, 11.484], [10.363, 3.188, 24.898], [3.383, 8.889, 19.705], [8.764, 9.38, 15.949], [10.361, 9.879, 23.373], [5.111, 8.76, 23.086], [6.857, 4.901, 21.206], [5.16, 6.321, 20.813], [5.11, 6.038, 22.887], [5.112, 3.509, 23.077], [6.859, 3.189, 24.896], [6.908, 7.434, 21.054], [8.611, 8.764, 23.08], [5.012, 1.15, 20.694], [6.861, 4.627, 23.367], [10.364, 5.995, 24.838], [10.359, 0.745, 24.85], [3.007, 0.554, 16.756], [1.61, 8.759, 23.081], [10.306, 4.908, 21.254], [3.186, 4.62, 17.367], [1.61, 7.286, 24.47], [3.306, 2.25, 20.986], [3.44, 3.802, 19.357], [8.612, 3.514, 23.084], [8.61, 4.931, 19.292], [10.35, 0.886, 16.932], [6.854, 2.118, 20.946], [8.443, 0.338, 17.172], [5.119, 0.788, 22.889], [8.611, 6.041, 22.884], [3.358, 8.435, 24.9], [10.296, -0.333, 21.234], [3.364, 7.414, 21.065], [1.65, 10.026, 19.47], [6.817, 3.648, 19.412], [1.611, 2.04, 24.475], [8.615, 6.258, 20.792], [5.11, 7.288, 24.473], [6.852, -0.417, 20.976], [3.399, 4.907, 21.18], [10.363, 4.625, 23.367], [3.362, 5.992, 24.842], [1.616, 6.036, 22.884], [10.359, 8.436, 24.897], [3.361, 9.873, 23.372], [10.374, 8.91, 19.551], [6.86, 5.995, 24.841], [6.861, 8.437, 24.899], [8.612, 0.794, 22.889], [1.678, 1.078, 20.766], [1.613, 3.507, 23.08], [5.118, 5.091, 19.257], [3.362, 3.186, 24.897], [3.362, 4.625, 23.367], [8.61, 7.291, 24.469], [5.113, 2.041, 24.471], [3.364, 0.744, 24.842], [8.635, 1.102, 20.732], [1.607, 0.787, 22.892], [8.519, 7.762, 19.224], [5.152, 9.551, 14.947], [6.861, 9.879, 23.374], [10.2, 3.689, 19.364], [10.439, 2.179, 20.758], [5.061, 2.535, 19.199], [8.612, 2.041, 24.476], [4.614, -0.089, 19.078], [1.52, 4.74, 19.433], [6.866, 0.746, 24.849], [5.246, 7.886, 19.31], [6.69, 9.687, 17.772], [1.614, 6.159, 20.81], [6.957, 8.82, 19.507], [0.383, 8.788, 17.546], [8.776, -0.279, 19.183], [4.628, -0.468, 16.988], [3.31, 6.334, 14.584], [6.11, 10.0, 13.483], [1.974, 2.178, 18.862], [8.53, 2.32, 19.05], [10.42, 7.398, 20.878], [1.663, 6.893, 14.101], [3.42, -0.32, 21.293], [6.744, 3.708, 14.845], [6.278, 1.35, 13.552], [0.212, 3.526, 17.454], [1.524, 1.671, 17.02], [1.792, 7.442, 19.082], [1.373, 4.563, 16.322], [1.859, 2.772, 15.608], [3.312, 8.406, 17.393], [7.38, 1.373, 15.893], [9.167, 5.934, 14.514], [1.85, 8.846, 13.896], [0.575, 5.342, 14.572], [4.004, 6.216, 16.542]]}, "run_times": ["melt and quench of 2 cells with the learned potential PET-MAD, 64 runs (168 atoms): 2,104 to 5,550 s each on 4 vCPUs (AMD EPYC, Intel Xeon).", "r²SCAN relaxation, 128 runs (168 atoms): 101 to 1,248 s each on 16 vCPUs (AMD EPYC, Intel Xeon).", "HSE06 single point, 4 runs (168 atoms): 422 to 907 s each on 16 vCPUs (AMD EPYC, Intel Xeon)."]}